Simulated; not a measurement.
{"property": "binding of a point defect to a dislocation", "host": "GaAs", "host_structure": "zinc-blende", "dislocation": "90° Shockley partial", "burgers_vector": "1/6⟨112⟩, 2.31 Å long", "line": "⟨110⟩", "glide_plane": "{111}", "core": "Ga core", "form": "glide set, with the double-period reconstruction", "defect": "Au in place of Ga", "series": ["Substitutes for Ga, and its vacancy, at the 90° Shockley partial (Ga core; double period) in GaAs, by defect", "Au in place of Ga at the dislocations of GaAs, by dislocation"], "definition": "The defect's energy in the perfect crystal less that at its best place found at the core, each over the same cell without it, so that a positive value means attraction. The defect is defined by the atoms added and removed, and may take any shape. The main value has the Fermi level at the middle of each method's own gap, and on each side the charge that HSE06 makes stable there, among those found. The cores' own bands keep their filling.", "cell": "A periodic cell of 576 atoms, 16.0 Å long along the line, has two straight dislocations of opposite sign, joined by a ribbon of intrinsic stacking fault. Each lies 20 Å from the nearest other, and the cell was strained to cancel its mean stress, except along the line. The two cores are chemically unlike, and can carry opposite charges, which shifts each one's electrostatic potential. One dislocation takes the defect.", "method": "Plane-wave PAW DFT in our DFT code, at 0 K, with no vibrations or spin–orbit coupling. Every run has a cutoff of 330 eV (the middle of its fade, and below the program's default for many elements), with our DFT code's larger frozen core for As, and Gaussian smearing of 0.01 eV. r²SCAN relaxed the structures, at its own lattice. The values in HSE06 and a dielectric-dependent r²SCAN hybrid (8.6% exact exchange, which is 1/ε∞ in r²SCAN) are single points on those. Each supercell's energy follows our DFT code's search for lower electronic states, magnetic ones included. The reference is a perfect supercell of 576 atoms with the same length along the line. Forces are under 0.02 eV/Å, at the k-point (¼, ¼, ¼). Charged cells have Kumagai and Oba's correction, with r²SCAN's static permittivity (a mean of 13.7), and the two cells are aligned by the potential at the atoms farthest from the cores. A charge counts only where our own test finds its carriers bound to the defect, and not spread through the cell or along a core. A carrier that only a hybrid's own relaxation would trap is missed.", "search": "At the core the learned potential PET-MAD made 64 relaxations, from unlike sites and from random leaps. At each charge of the main search another learned potential relaxed 44 starts. DFT relaxed 41 structures: the lowest of those and some sites picked for their strain or bonding, and at other charges its own lowest and some with a bond opened, and some for their likeness to the crystal's best. The perfect crystal was searched likewise, with 9 in DFT.", "known_errors": "This kind of calculation missed its small check against measurements. In Si, r²SCAN binds neutral O 44% and neutral B 90% more strongly than measured, and neutral Au 53% more weakly, though measurements average over sites. A weaker check of sites, mostly against images of nitride alloys, passed with 9 of 10: in eight cases in GaN, AlN and diamond (four from one experiment) r²SCAN puts the solute on the observed side of the core, as its size alone would, and in GaN it picks the dislocation that gathers more Al, but not the one that gathers more Mg. Binding energies in other hosts, and the charge levels, are unchecked. In 15 repeats, a cell with 1.8 times the atoms changed r²SCAN's binding by 0.025 eV (3%) on average, and by up to 0.08 eV (20%) for a charged dopant in GaAs. In 5, a longer line changed it by 0.016 eV (1%) on average. In 29 random cases, two searches from different seeds, one twice as wide and neither with exchanges of atoms, gave main values within 0.05 eV in 25. For a vacancy and an interstitial in SiC they differed by 0.6 and 0.7 eV (19 and 66%). In 6 cases the energy at some charge differed by over 0.1 eV, so the other charges and the levels are less sure. On 67 bindings in 14 semiconductors, r²SCAN in VASP differed by 0.024 eV (2%) on average, and at most by 0.18 eV (43%), for Cu in InP. That leaves out five in which VASP ended in another spin state, and those in which it gave no value. In 58 tests of r²SCAN, PBEsol and RPBE on small cells, these settings gave forces within 0.5% of those at 600 eV with the default cores.", "charge": {"at_the_core": 0, "in_the_perfect_crystal": -1}, "binding_energy_eV": {"r²SCAN": 1.3, "HSE06": 1.42, "dielectric-dependent r²SCAN hybrid": 1.36}, "by_charge": {"+3": {"r²SCAN at the core": "3 As + 1 Ga at 2.47–2.62 Å, 1.0 μB, but not stable while the clean core is neutral, so the core itself may hold these carriers", "r²SCAN in the perfect crystal": "leaves holes in a band"}, "+2": {"r²SCAN at the core": "3 As + 1 Ga at 2.46–2.60 Å, 0.0 μB", "r²SCAN in the perfect crystal": "4 As at 2.50 Å, 0.0 μB, and metastable, as freeing carriers to a band gains 0.08 eV"}, "+1": {"r²SCAN at the core": "3 As + 1 Ga at 2.47–2.60 Å, 1.0 μB", "r²SCAN in the perfect crystal": "4 As at 2.49–2.52 Å, 1.0 μB", "binding_eV": {"r²SCAN": 1.69}}, "0": {"r²SCAN at the core": "3 As + 1 Ga at 2.47–2.55 Å, 0.0 μB", "r²SCAN in the perfect crystal": "4 As at 2.49–2.51 Å, 0.0 μB", "binding_eV": {"r²SCAN": 1.51, "HSE06": 1.74}}, "−1": {"r²SCAN at the core": "4 As at 2.52–2.54 Å, 1.0 μB, and metastable, as freeing carriers to a band gains 0.57 eV", "r²SCAN in the perfect crystal": "4 As at 2.49–2.51 Å, 1.0 μB"}, "−2": {"r²SCAN at the core": "4 As at 2.51–2.54 Å, 0.0 μB, but not stable while the clean core is neutral, so the core itself may hold these carriers", "r²SCAN in the perfect crystal": "4 As at 2.49 Å, 0.0 μB"}}, "charge_levels": {"about": "Transitions between the charges that count, in eV above the perfect crystal's valence edge, so with no shallow, hydrogen-like ones. HSE06 has only the charges that r²SCAN makes stable, or nearly so, in or near its gap, at the core or in the crystal. The core's are given only within the window in which the clean core stays neutral, as judged by the clean array's bands and by opening a bond to trap two carriers. Here it's narrowed by a deeper trap, which separate runs found by relaxing a guest's charged form without the guest.", "r²SCAN": {"crystal's_gap": 0.96, "in_the_perfect_crystal": {"+1/0": 0.02, "0/−1": 0.27, "−1/−2": 0.57}, "window": [0.25, 0.82], "at_the_core": {"+2/0": 0.29}, "binding_eV_with_the_Fermi_level_at_the_window's_ends": [1.6, 0.71]}, "HSE06": {"crystal's_gap": 1.36, "in_the_perfect_crystal": {"+1/0": 0.02, "0/−1": 0.36, "−1/−2": 0.7}, "window": [0.48, 1.19], "at_the_core": {"+2/0": 0.54}, "binding_eV_with_the_Fermi_level_at_the_window's_ends": [1.73, 0.42]}}, "by_place": {"about": "r²SCAN's binding at each unlike place that it relaxed, with the charge 0 there and in the perfect crystal. It leaves out 3 where the defect didn't hold that charge or the other dislocation changed, which may be lower.", "columns": ["x from the core's middle (Å)", "y", "the clean site's volume (% over the crystal's)", "nearest atoms", "binding (eV)"], "rows": [[2.8, 0.6, 3.8, "3 As + 1 Ga at 2.47–2.55 Å", 1.51], [-3.0, 0.6, 2.7, "3 As + 1 Ga at 2.46–2.56 Å", 1.5], [0.5, 0.4, 0.2, "3 As + 1 Ga at 2.43–2.63 Å", 1.34], [-0.6, 0.4, -0.3, "3 As + 1 Ga at 2.43–2.63 Å", 1.33], [-0.2, -2.7, 6.9, "4 As at 2.52–2.58 Å", 0.79], [-3.7, -2.8, 4.9, "4 As at 2.52–2.55 Å", 0.5], [-3.6, -3.0, 4.9, "4 As at 2.48–2.59 Å", 0.33], [9.2, -9.4, 0.1, "4 As at 2.49–2.51 Å", 0.09, "between the dislocations"], [2.2, 3.9, -5.1, "4 As at 2.46–2.50 Å", -0.02]]}, "structures_in_r²SCAN": {"about": "Of the main states. Atoms are given in Å from the guest, with z along the line, and at the core y normal to {111}. The crystal's nearest neighbours are 2.45 Å apart. A Löwdin charge depends on its basis, and suits only a comparison of the two places.", "clean_core": {"period_ang": 8.02, "in_8.02_ang_of_line": {"rings_of_3_4_5_or_7_atoms": {"5": 4, "7": 8}, "atoms_without_their_four_usual_neighbours": {"Ga bonded to 3 As and 1 Ga": 4}}, "shortest_and_longest_bonds_ang": {"Ga–As": [2.4, 2.6], "Ga–Ga": [2.47, 2.47]}, "least_and_greatest_bond_angle_deg": [92, 136]}, "at_the_core": {"ang_from_the_core's_middle": 2.9, "side": "the extra half-plane's (compressed)", "clean_site's_Voronoi_volume_percent_over_the_crystal's": 3.8, "clean_site's_neighbours": {"As": 3, "Ga": 1}, "nearest_atoms": "3 As + 1 Ga at 2.47–2.55 Å", "ang_off_its_site": 0.07, "host_atoms_that_moved_over_0.3_bonds": 0, "Lowdin_charge_e": 0.66, "moment_added_to_the_cell_muB": 0.0, "atoms": ["Au 0.00 0.00 0.00", "As 1.15 -1.10 1.88", "As 0.30 2.46 -0.28", "As 1.13 -0.93 -2.09", "Ga -2.17 0.13 1.34", "As -3.42 -0.91 -0.54", "Ga -0.68 3.29 1.77", "Ga 3.47 -0.21 1.76", "Ga 0.18 -0.20 3.90", "Ga 0.79 -3.50 1.79", "Ga -0.68 3.21 -2.33", "Ga 2.64 3.10 -0.24", "Ga 0.81 -3.36 -2.20", "Ga 3.48 -0.20 -2.22", "As -2.93 2.43 1.73", "Ga 0.23 -0.20 -4.19", "As -2.11 -0.98 3.55", "As 0.39 2.27 3.73"]}, "in_the_perfect_crystal": {"nearest_atoms": "4 As at 2.49–2.51 Å", "ang_off_its_site": 0.02, "host_atoms_that_moved_over_0.3_bonds": 0, "Lowdin_charge_e": 0.67, "moment_added_to_the_cell_muB": 1.0, "guest's_Hirshfeld_moment_muB": 0.2, "charge_correction_eV": 0.06, "atoms": ["Au 0.00 0.00 0.00", "As 0.09 2.49 -0.02", "As -2.32 -0.92 -0.02", "As 1.16 -0.82 2.06", "As 1.14 -0.81 -2.08", "Ga -1.09 3.25 1.97", "Ga -3.43 -0.05 1.96", "Ga -1.10 3.26 -1.99", "Ga -3.44 -0.05 -1.99", "Ga 3.44 -0.01 -2.02", "Ga 1.16 -3.24 -2.02", "Ga 3.45 -0.02 2.02", "Ga 1.16 -3.25 2.02", "Ga 0.04 -0.03 4.04", "Ga 0.03 -0.02 -4.06", "Ga 2.35 3.32 -0.01", "Ga -2.35 -3.32 -0.01"]}}, "run_times": ["r²SCAN relaxation of the host alone in the dipole's cell, with a search for lower electronic states, in our DFT code (576 atoms): 49 s on one H100.", "a search of a defect's sites and shapes, with the learned potential PET-MAD, 2 runs (576 atoms): 164 to 212 s each on 16 vCPUs (AMD EPYC, Intel Xeon).", "r²SCAN relaxation of the defect in the dipole's cell, with a search for lower electronic states, in our DFT code, 41 runs (576 atoms): 62 to 381 s each on one H100.", "relaxations with a learned potential, and not DFT, 12 runs (576 atoms): 4 to 11 s each on one shared H100.", "r²SCAN relaxation of the host after the guest has left, in the dipole's cell, with a search for lower electronic states, in our DFT code, 4 runs (576 atoms): 88 to 102 s each on one H100.", "HSE06 single point of the defect in the dipole's cell, with a search for lower electronic states, in our DFT code, 4 runs (576 atoms): 118 to 135 s each on one H100.", "HSE06 single point of the host alone in the dipole's cell, with a search for lower electronic states, in our DFT code (576 atoms): 87 s on one H200.", "r²SCAN relaxation of carriers that the clean core traps, in the dipole's cell, with a search for lower electronic states, in our DFT code, 2 runs (576 atoms): 49 to 93 s each on one H200.", "HSE06 single point of carriers that the clean core traps, in the dipole's cell, with a search for lower electronic states, in our DFT code (576 atoms): 87 s on one H200.", "dielectric-dependent r²SCAN hybrid single point of the defect in the dipole's cell, with a search for lower electronic states, in our DFT code (576 atoms): 148 s on one H100.", "dielectric-dependent r²SCAN hybrid single point of the host alone in the dipole's cell, with a search for lower electronic states, in our DFT code (576 atoms): 120 s on one H200.", "r²SCAN relaxation of the host alone in the perfect supercell, with a search for lower electronic states, in our DFT code (576 atoms): 41 s on one H100.", "r²SCAN relaxation of the defect in the perfect supercell, with a search for lower electronic states, in our DFT code, 9 runs (576 atoms): 65 to 226 s each on one H100.", "HSE06 single point of the defect in the perfect supercell, with a search for lower electronic states, in our DFT code, 5 runs (576 atoms): 120 to 386 s each on one H100.", "HSE06 single point of the host alone in the perfect supercell, with a search for lower electronic states, in our DFT code (576 atoms): 87 s on one H200.", "dielectric-dependent r²SCAN hybrid single point of the defect in the perfect supercell, with a search for lower electronic states, in our DFT code (576 atoms): 200 s on one H100.", "dielectric-dependent r²SCAN hybrid single point of the host alone in the perfect supercell, with a search for lower electronic states, in our DFT code (576 atoms): 114 s on one H200."]}